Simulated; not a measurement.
{"film": "hydrogenated amorphous silicon, with 10% H", "gas": "H₂O", "method": "Plane-wave PAW DFT in VASP 6.6.1, at Γ, in fixed periodic cells with one neutral molecule or atom of the gas. The learned potential PET-MAD-S 1.6, with D3, proposed the sites and paths, and chose the optimiser's steps. Any structure here was then relaxed on r²SCAN+rVV10's own forces, with a cutoff of 400 eV and VASP's standard PAW datasets for most non-metals. Those settings also gave the vibrations, and leave multiple bonds such as N₂'s about 1% too long. Energies are single points at those structures, with more accurate datasets and a cutoff of 600 eV, in r²SCAN+rVV10, rev-vdW-DF2, PBE0-D3(BJ) and r²SCAN. The last lacks long-range dispersion, and any of them may prefer another site or path than the first's. Spin is assumed to be absent. Energies have no zero-point or thermal term, unless they say so.", "cells": "The film is modelled by 6 periodic cells, with no surface, which were chosen from 20 for a low energy, a wide gap and few dangling bonds. First learned NEP potentials quenched them from the melt at a median of about 20 K/ps and a chosen density, with springs against gas molecules, and the learned PET-MAD-S 1.6 annealed those. r²SCAN, in an earlier build of our DFT code, then aged each by keeping whichever of over 100 local disturbances lowered it, and r²SCAN+rVV10 relaxed it to zero stress. This case tried 5 of them, with their atoms relaxed again in VASP.", "check_against_measurements": "This case has no verdict of its own. r²SCAN+rVV10's medians, with zero-point energy, were compared with measurements by marks that were set beforehand. Plain, melt-quenched amorphous SiO₂ passes, against silica glass. For He, Ne, H₂, O₂, Ar and N₂ the barriers to diffusion are off by 0.11 eV (14%) on average, and the permeabilities, at 200 to 1,000 °C, by a factor of 5. With Kr too, the permeabilities' activation energies are off by 0.16 eV (19%). Ar's barriers are too high, and O₂'s and N₂'s too low. SiO₂ of ordinary density that was built by bond switching is too open: its permeabilities are about 30 times too high, and their activation energies just miss their mark of 25%. A looser set of four barriers to diffusion, whose real films may differ from these cells, is off by 44%, and misses its mark of 35%. He's in amorphous ZrSiO₄ is within 1%, and water's is too low by under 10% in SiO₂ and by about a quarter in porous SiCOH, but H₂'s in hydrogenated carbon is six times too high. Against membranes that probably have pores or defects, with no mark, the activation energies of He and H₂ in SiC:H are six to eight times too high, and in the most methylated SiCOH, He's is about 20% too high and CO₂'s a third of the measured one. So a deposited film may pass a gas far more easily than these cells do.", "known_errors": "These are of the barrier to permeation in r²SCAN+rVV10, with percentages of the values' mean size. A case's cells scatter by 0.42 eV (37%) on average, as a standard deviation, so a median of five is itself rough. In cells of 22 films, nearly all of light elements, eight k-points or single points in a second code (our DFT code) each moved it by under 0.01 eV (under 1%) on average. Relaxing at the final settings moved it by 0.02 eV (1%), mostly through one cell that fell by a fifth. In the learned potential, eight copies of the cell with one molecule lowered it by 0.04 eV (3%) on average, and by up to 0.12 eV, in the 20 that converged. A harder search from another seed gave the same value, to 0.03 eV, in 24 of 28 cells, a lower one in two, a higher one in one, and no path in one. ", "film_alone": {"atoms_in_a_cell": {"H": 12, "Si": 108}, "density_g_per_cm3": 2.16, "median_gap_at_Γ_eV": {"r²SCAN+rVV10": 1.17, "rev-vdW-DF2": 1.01, "PBE0-D3(BJ)": 2.23, "r²SCAN": 1.18}}, "definitions": "A cell's path is the lowest that was found on which the gas can go on without end, in any one direction, through the periodic film. A window is a narrow place between two voids, and a top is a maximum of the energy along a path. The barrier to permeation is the highest top's energy minus the free gas's, and is negative where the whole path lies below that. The barrier to diffusion is that top's energy minus the cell's lowest site's, for a gas that has come to equilibrium among the sites. The gas has to stay whole, with no new covalent bond, though it may bind to a metal's ion, and H₂O, NH₃, HF and H₂ to any cation. Nothing here includes pinholes, cracks, grain boundaries, pores wider than a cell or transport after a reaction, any of which can carry far more in a real film. The potential searched the windows, dropping any hop in which the gas reacts, and it alone shows that a path joins up. DFT converged those of its tops that could be the highest, and their rivals, and then relaxed to both sides of the highest. A ring is a loop of the film's bonds at that top. The gas is followed in straight lines from the top to the minima on both sides, and may cross the smallest ring well before or after the top, which counts only if that ring is still whole. A larger ring is also named if one was found around the gas at the top. A top's lowest vibration is taken for the one along the path, and is left out. The gas's vibrations are harmonic, with the film held. One whose force constant is negative or under 0.05 eV/Å² is listed as soft, and is raised to that wherever it's used. The film's strain energy is that of its atoms as they stand, with the gas taken away, minus the relaxed film's. Two of the film's atoms count as bonded up to 0.33 Å beyond their covalent radii's sum, but not a metal to a metal, Si or Ge, nor two cations that only share an edge. A bond is listed as broken or made only if their distance also changes by more than 0.5 Å.", "cells_with_a_value": 5, "doubts": ["Some of these results are doubtful; see the notes after them."], "median_barrier_to_permeation_eV": {"r²SCAN+rVV10": 2.6, "rev-vdW-DF2": 2.5, "PBE0-D3(BJ)": 2.55, "r²SCAN": 2.83}, "methods_with_dispersion_agree_on_that": {"on_the_sign": true, "spread_eV": 0.1, "as_a_percent_of_r²SCAN+rVV10's": 4}, "median_barrier_to_diffusion_eV": {"r²SCAN+rVV10": 3.13, "rev-vdW-DF2": 3.07, "PBE0-D3(BJ)": 2.99, "r²SCAN": 3.13}, "r²SCAN+rVV10's_medians_with_the_gas's_zero-point_energy_eV": {"permeation": 2.64, "diffusion": 3.1}, "rough_permeability": {"about": "By transition-state theory at each cell's highest top alone: (kT/h) × (q_top/q_gas) × exp(−E/kT) × L²/(3V) ÷ RT. E is the barrier to permeation with no zero-point energy, L the path's repeat and V the cell's volume. q_top is the partition function of the gas's vibrations there, less the lowest, and q_gas the free ideal gas's in a unit volume, both from the bottoms of their wells. Every method takes r²SCAN+rVV10's vibrations. For a dilute gas, the flux through a film is this times the difference in pressure, divided by the thickness. It leaves out other paths and tops, tunnelling, the film's own motion and any change in the film on heating. It's therefore uncertain by a power of ten at best, and by many where the barrier is high, the film is cold or the cells differ. At 25 °C the median cell's lowest site would be half full at about 1e4 Pa, above which the gas isn't dilute and this may not hold.", "median_log10_of_mol_per_m_s_Pa": {"25 °C": {"r²SCAN+rVV10": -59.9, "rev-vdW-DF2": -58.3, "PBE0-D3(BJ)": -58.5, "r²SCAN": -63.4}, "200 °C": {"r²SCAN+rVV10": -43.7, "rev-vdW-DF2": -42.7, "PBE0-D3(BJ)": -42.8, "r²SCAN": -45.9}, "400 °C": {"r²SCAN+rVV10": -35.4, "rev-vdW-DF2": -34.7, "PBE0-D3(BJ)": -34.8, "r²SCAN": -36.9}}, "r²SCAN+rVV10's_in_each_cell": {"25 °C": [-70.1, -39.3, -60.0, -33.0, -59.9], "200 °C": [-50.0, -30.7, -43.7, -26.5, -43.7], "400 °C": [-39.8, -26.3, -35.5, -23.1, -35.4]}}, "by_cell": {"cell 1": {"search": "The potential tried 70 windows and relaxed 118 hops among 112 sites, in 72,464 force calls. The path repeats after 18.7 Å. DFT was run at 5 of its 29 tops, and at 6 of rival paths.", "highest_top": {"energy_above_the_free_gas_eV": {"r²SCAN+rVV10": 3.25, "rev-vdW-DF2": 3.17, "PBE0-D3(BJ)": 3.21, "r²SCAN": 3.44}, "r²SCAN+rVV10": {"it_is": "a converged saddle", "zero-point_energy_above_the_free_gas's_eV": 0.0, "gas's_wavenumbers_per_cm": [350, 410, 460, 560, 820, 1350, 2670, 2720], "gas's_bonds_Å": [1.014, 1.016], "nearest_contacts_Å": "O···Si 1.86, H···Si 2.05, H···Si 2.09, H···Si 2.11, H···Si 2.15, H···Si 2.54", "gas's_Bader_charge": -0.36, "from_its_centre_to_the_untouched_film's_nearest_atom_Å": 1.92, "film's_largest_move_Å": "Si 0.50", "film's_strain_energy_eV": 1.12, "film's_bonds_changed": "none", "gas's_atoms_from_its_centre_Å": "O 0.02 -0.01 0.06; H -0.82 0.49 -0.20; H 0.52 -0.30 -0.78", "film's_atoms_within_4_Å_of_that_centre": "Si 0.09 -0.74 1.77; Si -2.26 -0.32 1.08; Si 2.41 -0.67 0.89; Si 0.44 0.86 -2.54; Si 0.82 2.56 -0.81; Si 0.67 -1.68 -2.28; Si 2.73 1.45 -0.07; Si -2.62 1.59 -0.61; Si -2.65 -2.25 -0.33; Si 2.58 -2.18 -0.93; Si -1.88 1.19 -2.85; Si -1.52 -2.54 -2.35; Si 0.20 0.54 3.73; Si -0.16 -3.00 2.37; Si 0.06 3.79 1.17"}}, "barrier_to_diffusion_eV": {"r²SCAN+rVV10": 3.82, "rev-vdW-DF2": 3.76, "PBE0-D3(BJ)": 3.83, "r²SCAN": 3.79}, "the_step_across_that_top_in_r²SCAN+rVV10": {"gas's_move_Å": 4.5, "film's_largest_move_Å": 0.3, "smallest_ring_found_that_the_gas_passes_through": "Si₁₀", "top_above_the_minima_on_its_two_sides,_at_the_relaxations'_settings_eV": [0.59, 2.24]}}, "cell 2": {"search": "The potential tried 72 windows and relaxed 105 hops among 88 sites, in 68,126 force calls. The path repeats after 13.0 Å. DFT was run at 5 of its 11 tops, and at 2 of rival paths.", "highest_top": {"energy_above_the_free_gas_eV": {"r²SCAN+rVV10": 1.35, "rev-vdW-DF2": 1.37, "PBE0-D3(BJ)": 1.32, "r²SCAN": 1.55}, "r²SCAN+rVV10": {"it_is": "a converged saddle", "zero-point_energy_above_the_free_gas's_eV": 0.06, "gas's_wavenumbers_per_cm": [260, 350, 460, 580, 750, 1490, 3140, 3250], "gas's_bonds_Å": [0.991, 0.995], "nearest_contacts_Å": "H···H 1.57, O···Si 1.86, H···H 2.09, H···H 2.23, H···Si 2.24, H···Si 2.28", "gas's_Bader_charge": -0.17, "from_its_centre_to_the_untouched_film's_nearest_atom_Å": 0.65, "film's_largest_move_Å": "H 1.64", "film's_strain_energy_eV": 1.34, "film's_bonds_changed": "none", "gas's_atoms_from_its_centre_Å": "O -0.04 -0.03 0.05; H 0.14 0.94 -0.01; H 0.42 -0.48 -0.72", "film's_atoms_within_4_Å_of_that_centre": "Si -1.83 -0.47 0.27; H -1.93 1.09 0.13; H 0.66 -1.34 -2.01; H 0.34 0.85 -2.50; Si 2.85 -0.52 0.27; Si -0.89 -2.77 0.44; Si 2.05 -1.75 -1.58; Si 2.60 1.78 0.54; Si 0.86 3.06 -0.42; H -0.09 -3.19 -0.76; Si 2.21 -1.53 2.25; Si 0.81 2.26 -2.63; Si -2.51 -0.46 2.50; Si -3.29 -0.65 -1.58; Si -1.43 3.49 0.30; Si 0.57 -3.14 2.26"}}, "barrier_to_diffusion_eV": {"r²SCAN+rVV10": 1.56, "rev-vdW-DF2": 1.55, "PBE0-D3(BJ)": 1.53, "r²SCAN": 1.53}}, "cell 3": {"search": "The potential tried 70 windows and relaxed 151 hops among 118 sites, in 84,831 force calls. The path repeats after 13.1 Å. DFT was run at 1 of its 10 tops, and at 3 of rival paths.", "highest_top": {"energy_above_the_free_gas_eV": {"r²SCAN+rVV10": 2.64, "rev-vdW-DF2": 2.59, "PBE0-D3(BJ)": 2.55, "r²SCAN": 2.83}, "r²SCAN+rVV10": {"it_is": "a converged saddle", "zero-point_energy_above_the_free_gas's_eV": 0.0, "gas's_wavenumbers_per_cm": [300, 350, 400, 650, 730, 1390, 2560, 2960], "gas's_bonds_Å": [1.002, 1.02], "nearest_contacts_Å": "O···Si 1.94, H···Si 1.95, H···Si 2.16, H···Si 2.19, H···Si 2.22, H···Si 2.60", "gas's_Bader_charge": -0.31, "from_its_centre_to_the_untouched_film's_nearest_atom_Å": 1.96, "film's_largest_move_Å": "Si 0.63", "film's_strain_energy_eV": 1.31, "film's_bonds_changed": {"broken": {"Si–Si": 1}}, "gas's_atoms_from_its_centre_Å": "O -0.02 0.02 -0.06; H -0.13 -0.88 0.37; H 0.42 0.61 0.64", "film's_atoms_within_4_Å_of_that_centre": "Si 1.30 0.17 -1.48; Si -2.10 1.47 0.90; Si -2.24 0.74 -1.47; Si 0.86 -2.06 -1.71; Si 1.91 1.19 1.75; Si -0.85 -2.83 -0.20; Si -0.03 2.58 1.49; Si -0.30 1.34 -2.73; Si 0.54 -2.50 1.74; Si -2.61 -1.63 -1.22; Si 1.50 -0.77 3.02; Si 2.20 -2.79 0.09"}}, "barrier_to_diffusion_eV": {"r²SCAN+rVV10": 3.13, "rev-vdW-DF2": 3.07, "PBE0-D3(BJ)": 2.99, "r²SCAN": 3.13}, "the_step_across_that_top_in_r²SCAN+rVV10": {"gas's_move_Å": 2.9, "film's_largest_move_Å": 1.6, "smallest_ring_found_that_the_gas_passes_through": "Si₈", "larger_ring_found_around_the_gas_at_the_top": "Si₁₀", "top_above_the_minima_on_its_two_sides,_at_the_relaxations'_settings_eV": [1.41, 1.06]}}, "cell 4": {"search": "The potential tried 71 windows and relaxed 25 hops among 64 sites, in 23,559 force calls. The path repeats after 13.6 Å. DFT was run at 2 of its 9 tops, and at 1 of rival paths.", "highest_top": {"energy_above_the_free_gas_eV": {"r²SCAN+rVV10": 1.0, "rev-vdW-DF2": 0.98, "PBE0-D3(BJ)": 0.94, "r²SCAN": 1.19}, "r²SCAN+rVV10": {"it_is": "a converged saddle", "zero-point_energy_above_the_free_gas's_eV": 0.06, "gas's_wavenumbers_per_cm": [210, 280, 340, 370, 470, 1540, 3520, 3600], "gas's_bonds_Å": [0.973, 0.975], "nearest_contacts_Å": "H···H 1.39, H···H 1.44, H···H 1.95, H···Si 2.34, H···Si 2.41, H···H 2.44", "gas's_Bader_charge": -0.09, "from_its_centre_to_the_untouched_film's_nearest_atom_Å": 1.42, "film's_largest_move_Å": "H 0.86", "film's_strain_energy_eV": 0.78, "film's_bonds_changed": "none", "gas's_atoms_from_its_centre_Å": "O -0.01 0.06 0.03; H -0.45 -0.80 0.19; H 0.65 -0.11 -0.66", "film's_atoms_within_4_Å_of_that_centre": "H -1.04 -1.70 1.06; H 0.50 1.64 -1.51; H 1.40 -1.02 -1.49; Si -0.04 2.57 -0.49; Si -1.00 -1.11 2.44; H 0.82 -2.81 -0.35; Si 0.78 2.29 1.75; Si -1.15 1.25 2.65; Si 1.76 -0.38 -2.79; H -2.46 0.13 -2.28; Si -2.42 2.84 -0.49; Si 2.95 1.12 2.29"}}, "barrier_to_diffusion_eV": {"r²SCAN+rVV10": 1.32, "rev-vdW-DF2": 1.24, "PBE0-D3(BJ)": 1.2, "r²SCAN": 1.31}, "the_step_across_that_top_in_r²SCAN+rVV10": {"gas's_move_Å": 5.7, "film's_largest_move_Å": 0.3, "smallest_ring_found_that_the_gas_passes_through": "Si₁₃", "larger_ring_found_around_the_gas_at_the_top": "Si₁₆", "top_above_the_minima_on_its_two_sides,_at_the_relaxations'_settings_eV": [1.2, 1.25]}}, "cell 5": {"search": "The potential tried 70 windows and relaxed 108 hops among 125 sites, in 73,552 force calls. The path repeats after 13.3 Å. DFT was run at 3 of its 9 tops, and at 3 of rival paths.", "highest_top": {"energy_above_the_free_gas_eV": {"r²SCAN+rVV10": 2.6, "rev-vdW-DF2": 2.5, "PBE0-D3(BJ)": 2.72, "r²SCAN": 2.83}, "r²SCAN+rVV10": {"it_is": "a converged saddle", "zero-point_energy_above_the_free_gas's_eV": 0.04, "gas's_wavenumbers_per_cm": [280, 350, 410, 630, 780, 1410, 2990, 3070], "gas's_bonds_Å": [0.996, 1.001], "nearest_contacts_Å": "O···Si 1.91, H···Si 2.09, H···Si 2.12, H···Si 2.23, H···Si 2.45, O···H 2.45", "gas's_Bader_charge": -0.25, "from_its_centre_to_the_untouched_film's_nearest_atom_Å": 1.77, "film's_largest_move_Å": "Si 1.38", "film's_strain_energy_eV": 1.06, "part_of_that_which_stays_once_the_film_is_relaxed_without_the_gas_eV": 0.23, "film's_bonds_changed": {"broken": {"Si–Si": 2}, "made": {"Si–Si": 1}}, "gas's_atoms_from_its_centre_Å": "O 0.03 -0.03 -0.05; H 0.01 0.94 0.18; H -0.57 -0.46 0.62", "film's_atoms_within_4_Å_of_that_centre": "Si -0.16 -0.60 -1.87; H -2.06 0.16 -1.30; Si 0.13 -0.56 2.59; Si 1.30 1.26 -1.95; Si -1.87 0.78 1.96; Si -0.41 -2.71 -0.69; Si 0.37 2.92 -0.49; Si 2.41 -0.18 1.78; Si -3.03 0.22 -0.01; Si -0.23 -2.73 1.73; Si -0.69 2.79 1.62; Si 3.51 -1.33 -0.19; Si 3.17 -0.10 -2.23"}}, "barrier_to_diffusion_eV": {"r²SCAN+rVV10": 3.23, "rev-vdW-DF2": 3.07, "PBE0-D3(BJ)": 3.26, "r²SCAN": 3.25}, "the_step_across_that_top_in_r²SCAN+rVV10": {"gas's_move_Å": 3.7, "film's_largest_move_Å": 1.6, "smallest_ring_found_that_the_gas_passes_through": "Si₈", "top_above_the_minima_on_its_two_sides,_at_the_relaxations'_settings_eV": [2.01, 0.55]}}}, "notes_on_the_results": {"doubts": ["The gas broke up or bonded to the film in 49 of the learned potential's 1282 relaxations to a site, and in r²SCAN+rVV10's runs at 3 of 45 sites and tops. Those runs are left out. Many starts force it into tight places, so that share isn't a likelihood. Such a reaction could hold it more tightly, or carry it through in another form. A path also has to go round any hop in which it reacts, which can make the barrier far higher.", "At cell 1's highest top, the gas has taken 0.4 of an electron, so it's partly an ion, which semilocal functionals tend to favour.", "The search in cell 1 stopped at its limit, so a lower path is more likely to have been missed there.", "The relaxations from the two sides of cell 2's highest top ended in about the same place, so DFT hasn't shown what it joins.", "At cell 3's highest top, the gas has taken 0.3 of an electron, so it's partly an ion, which semilocal functionals tend to favour.", "The search in cell 3 stopped at its limit, so a lower path is more likely to have been missed there.", "In cell 4, r²SCAN+rVV10 confirmed no saddle at 1 of the path's tops, and slid well aside and below the proposal there, so the value may be too low.", "The search in cell 5 stopped at its limit, so a lower path is more likely to have been missed there."]}, "run_times": ["r²SCAN+rVV10 relaxation and vibrations of the free gas, in VASP (3 atoms): 507 s on 16 vCPUs (Intel Xeon).", "single points in r²SCAN+rVV10, then rev-vdW-DF2, then r²SCAN, then PBE0-D3(BJ), in VASP, 16 runs (3 to 123 atoms): 158 to 3,918 s each on 16 vCPUs (AMD EPYC, Intel Xeon).", "r²SCAN+rVV10 relaxation of the film alone, in VASP, 10 runs (120 atoms): 241 to 1,145 s each on 16 vCPUs (AMD EPYC, Intel Xeon).", "the search for sites and paths with the learned potential PET-MAD-S 1.6, 5 runs (123 atoms): 4,300 to 12,405 s each on 16 vCPUs (AMD EPYC).", "r²SCAN+rVV10 relaxation of the gas at a site, in VASP, 14 runs (123 atoms): 253 to 1,734 s each on 16 vCPUs (AMD EPYC, Intel Xeon).", "r²SCAN+rVV10 search for the saddle at a top, in VASP, 31 runs (123 atoms): 437 to 7,233 s each on 16 vCPUs (AMD EPYC, Intel Xeon).", "r²SCAN+rVV10 relaxations from both sides of the highest top, in VASP, 5 runs (123 atoms): 2,319 to 6,595 s each on 16 vCPUs (AMD EPYC, Intel Xeon).", "single points in r²SCAN+rVV10, in VASP, 10 runs (120 atoms): 313 to 496 s each on 16 vCPUs (AMD EPYC, Intel Xeon).", "r²SCAN+rVV10 vibrations of the gas in the held film, in VASP, 10 runs (123 atoms): 1,160 to 3,733 s each on 16 vCPUs (AMD EPYC, Intel Xeon)."]}